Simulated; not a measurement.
{"formula": "IrO2", "space_group": "Pa-3", "property": "Bader charges", "method": {"name": "r²SCAN, with Bader's analysis of the density", "program": "our DFT code", "known_error": "In our tests on over 100 crystals, our DFT code's and VASP's mean charges of an element differed by 0.01 e in the median, and by about 0.3 e at most, in perchlorates, where our DFT code's match a calculation with all the electrons."}, "notes": ["A Bader charge is not an oxidation state: in a salt it's usually smaller, and in an alloy it also counts how the atoms share the space.", "Our own script averages the atoms' charges, and gives any maximum of the density on a bond between two like atoms of a non-metal or metalloid to those atoms.", "Electrons between the atoms, as in an electride, count as an atom's unless the density has a maximum there.", "The values leave out spin–orbit coupling.", "The remaining notes are on the crystal's structure and ground state.", "A real form can lie above another if it is made at high pressure or temperature. DFT can also misrank two forms, as r²SCAN puts rutile above anatase, and hcp Co above bcc.", "Without a U, r²SCAN can turn an insulating oxide or halide with moments into a metal.", "r²SCAN can give a metal moments that are too large, or that the real one lacks, and can choose the wrong order."], "caution": "The crystal's structure or ground state is in some doubt; see the notes after the results.", "structure": {"cell": {"a": 4.884}, "sites": [["Ir", "4a", 0, 0, 0], ["O", "8c", 0.3494, 0.3494, 0.3494]], "relaxed_in": "r²SCAN", "starting_structure": "a calculated one from the Materials Project"}, "values": {"mean_charges_e": {"Ir": 1.82, "O": -0.91}, "mean_basin_volumes_Å3": {"Ir": 11.6, "O": 8.8}}, "ground_state": {"method": "r²SCAN", "program": "our DFT code", "energy_above_hull_meV_per_atom": 82, "magnetic_order": "ferromagnetic"}, "notes_on_the_results": {"notes": ["The remaining notes are on the crystal's structure and ground state.", "The crystal lies 82 meV per atom above another structure of this formula, a measured one (COD 2101854) in space group P4_2/mnm.", "Spin–orbit coupling takes the ground state's density of states at the Fermi level from 0.48 to 0.61 per eV per atom."]}, "run_times": {"this_property": ["Our DFT code, r²SCAN single point with Bader charges (12 atoms, 864 k-points, spin-polarised): 10 s on 16 vCPUs (AMD EPYC)."]}}